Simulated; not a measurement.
{"what": "Decomposition of AlH2(CH3CH(CH3)O) in the gas", "formula": "AlC3H9O", "about": "The first step by which one uncharged molecule falls into two, in the gas, which competes with atomic layer deposition. Routes of several steps, chains of radicals, reactions between molecules and those on surfaces weren't searched, and any of them can be far faster. The molecule is a precursor, a co-reactant or a possible by-product of a cycle that deposits a conductor, and may never have been made. Formulas show which atoms are joined, and no multiple bonds.", "method": {"program": "The DFT code, in Gaussian basis sets, with all electrons and scalar relativity (X2C), but for the values that are marked as in plane waves.", "search": "The learned potential OrbMol-v2 searched each species' shapes, conformers and spins. It also ranked the breaking of every bond outside a ring, and the usual eliminations, in which an atom or group moves through a ring of up to six to another that then leaves. It sought the saddles of up to six with low products. DFT followed the loss of each ligand from a metal, and what the potential found likeliest of the rest. Retro-ene steps, those that break two bonds of a ring, and most within one alkyl group weren't searched.", "structures": "The lowest few forms of each low spin, and the saddles, were relaxed in PBE0-D3(BJ), which also gave the harmonic vibrations. That used x2c-TZVPPall on C and H, and the energies' basis on other atoms.", "energies": "Single points on those structures, each with a search for lower electronic states, in x2c-TZVPPall (quadruple zeta from K on) with added diffuse functions, and with no counterpoise correction. Open shells are unrestricted, and so is a singlet where that lowers it. Each species has the spin that is lowest in ωB97M-V, which is the main method, and a saddle has the molecule's. ωB97M(2) is a double hybrid, which can fail badly for a partly filled d shell.", "CCSD(T)": "On restricted Hartree–Fock orbitals, in x2c-TZVPPall, plus MP2's change on going to x2c-QZVPPall with added diffuse functions. Hf to Hg instead have cc-pwCVTZ-PP and cc-pwCVQZ-PP, with core potentials. The valence is correlated, with any shells just under it. It isn't extrapolated to a complete basis.", "plane_waves": "Four functionals that are used on metals' surfaces are shown for comparison, and enter no rate. They are PAW single points on the same structures and spins, with 10 Å or more between periodic images, and cutoffs centred on 510 or 570 eV. RPBE has no dispersion, and optB88-vdW is close kin to rev-vdW-DF2, so their agreement shows little.", "thermal_terms": "An ideal gas of rigid rotors with unscaled harmonic vibrations, in one conformer. The entropy of modes under about 100 cm⁻¹ is damped by Grimme's formula. All the methods share these terms, and the spin–orbit shift.", "charges_and_bond_orders": "Intrinsic charges come from the DFT code's own form of intrinsic atomic orbitals, and bond orders are Wiberg–Mayer indices in similar orbitals.", "rates": "A channel with a saddle has transition-state theory's rate, with no tunnelling. One without is a rough ceiling, as no path was calculated: the equilibrium constant, times the rate at which its products would rejoin at every collision of hard spheres 5 Å across. That ceiling and kT/h cap every channel. A barrier to rejoining, a change of spin or the need to line up can make the real rate lower by powers of ten. Each is then slowed to 100 Pa of N2 by Lindemann and Hinshelwood's formula, with strong collisions and harmonic states. They're forward rates alone, and an error of 10 kJ/mol changes one 8-fold at 300 °C. The shared entropies' error can be tenfold too, and isn't in the spread."}, "check_against_measurements": "A check on 9 measured activation energies (of β-hydride elimination from alkyls of B, Al and Ga, and of the decay of SiH4, Si2H6 and GeH4) missed its marks, as only 5 gave a saddle in PBE0. With ωB97M-V added for such saddles, 9 of the same cases give one, and ωB97M-V is off by a mean of 10 kJ/mol (6.3%), and most on Si2H6, whose saddle lies under its products. Its changes between like molecules are 83% off, and too few are clear for a verdict. On 36 measured main-group bond enthalpies (nearly all to H, halogens or alkyls, and none of them to Ga or In), ωB97M-V is off by a mean of 10 kJ/mol (3.1%), and passes the marks that were set beforehand. Against 5 measured rates of silanes' and aluminium alkyls' eliminations at high pressure, the rates were off by a mean factor of 18.1 in ωB97M-V, 19.8 in PBE0-D3(BJ) and 86.0 in r²SCAN-D4. As free-energy barriers, in ωB97M-V, 8 differences between them of over 0.2 eV (0.68 on average) were 29% off, and 100% had the right sign. So ωB97M-V missed our pass mark (tenfold, with differences under 50% off and 85% right in sign). No transition metal's rate was checked, nor the slowing at low pressure.", "searched": {"starts_of_the_molecule": 36, "channels_ranked_by_the_learned_potential": 13, "saddles_sought": 6, "saddles_that_it_found": 6}, "channels": [{"reaction": "AlH2(CH3CH(CH3)O) → AlH3 + CH3C(CH3)O", "how": "H moves from C to Al through a ring of 4 atoms, and the bond between that Al and O breaks", "products_less_the_molecule": {"enthalpy_at_298_K_kJ_per_mol": {"ωB97M-V": 185.8, "PBE0-D3(BJ)": 187.1, "r²SCAN-D4": 188.0, "ωB97M(2)": 185.7, "CCSD(T)": 190.1}, "agreement": "They agree on its sign, and span 4 kJ/mol, or 2% of ωB97M-V's.", "the_same_in_plane_waves": {"rev-vdW-DF2": 177.1, "r²SCAN+rVV10": 191.6, "optB88-vdW": 177.9, "RPBE": 145.8}, "PBE0-D3(BJ)_entropy_at_298_K_and_1_bar_J_per_mol_K": 152}, "saddle": {"notes": "It's the lowest of 16 tries with the learned potential, refined in PBE0-D3(BJ). It was followed downhill to both sides in PBE0-D3(BJ). In ωB97M-V's enthalpy it lies below the separate products.", "over_the_molecule": {"enthalpy_at_298_K_kJ_per_mol": {"ωB97M-V": 126.3, "PBE0-D3(BJ)": 121.3, "r²SCAN-D4": 112.1, "ωB97M(2)": 131.6, "CCSD(T)": 136.3}, "agreement": "They agree on its sign, and span 24 kJ/mol, or 19% of ωB97M-V's.", "the_same_in_plane_waves": {"rev-vdW-DF2": 113.3, "r²SCAN+rVV10": 111.8, "optB88-vdW": 113.0, "RPBE": 111.5}, "PBE0-D3(BJ)_entropy_at_298_K_and_1_bar_J_per_mol_K": -4}, "in_PBE0-D3(BJ)": {"imaginary_wavenumber_cm⁻¹": 265, "breaking": [{"bond": "C–H", "length_Å": 2.132, "PBE0_order": 0.1}, {"bond": "Al–O", "length_Å": 1.935, "PBE0_order": 0.38}], "forming": [{"bond": "Al–H", "length_Å": 1.648, "PBE0_order": 0.72}], "atoms_Å": "Al 0.000 0.000 0.000; C -0.013 -0.322 3.320; H 0.254 0.629 3.775; H -0.487 -0.946 4.088; H 0.870 -0.841 2.955; C -1.012 -0.152 2.228; H 0.177 1.213 1.101; C -2.141 0.798 2.434; H -2.856 0.300 3.099; H -1.813 1.716 2.917; H -2.640 1.010 1.492; O -1.058 -0.983 1.288; H 1.331 -0.842 -0.204; H -0.993 0.382 -1.179"}}, "ceiling_on_the_forward_rate_at_300_°C": {"log10_per_s_in_100_Pa_of_N2": {"ωB97M-V": 0.8, "PBE0-D3(BJ)": 0.7, "r²SCAN-D4": 0.6, "ωB97M(2)": 0.7, "CCSD(T)": 0.4}, "in_ωB97M-V": {"at_high_pressure": {"log10_per_s": 0.9, "Arrhenius_energy_kJ_per_mol": 183, "log10_of_the_prefactor_per_s": 17.6}, "log10_of_the_share_of_10_Pa_of_this_reactant_that_this_step_alone_would_split_at_equilibrium": -2.5}}}, {"reaction": "AlH2(CH3CH(CH3)O) → AlH2(CH3) + CH3CHO", "how": "C moves from C to Al through a ring of 4 atoms, and the bond between that Al and O breaks", "products_less_the_molecule": {"enthalpy_at_298_K_kJ_per_mol": {"ωB97M-V": 174.1, "PBE0-D3(BJ)": 176.1, "r²SCAN-D4": 175.6, "ωB97M(2)": 175.6, "CCSD(T)": 179.1}, "agreement": "They agree on its sign, and span 5 kJ/mol, or 3% of ωB97M-V's.", "the_same_in_plane_waves": {"rev-vdW-DF2": 169.3, "r²SCAN+rVV10": 179.7, "optB88-vdW": 169.5, "RPBE": 127.6}, "PBE0-D3(BJ)_entropy_at_298_K_and_1_bar_J_per_mol_K": 186}, "saddle": {"notes": "It's the lowest of 16 tries with the learned potential, refined in PBE0-D3(BJ). Only the potential's own saddle, which lies close by, was followed downhill to both sides. In ωB97M-V's enthalpy it lies below the separate products.", "over_the_molecule": {"enthalpy_at_298_K_kJ_per_mol": {"ωB97M-V": 158.3, "PBE0-D3(BJ)": 150.0, "r²SCAN-D4": 135.8, "ωB97M(2)": 164.8, "CCSD(T)": 166.2}, "agreement": "They agree on its sign, and span 30 kJ/mol, or 19% of ωB97M-V's.", "the_same_in_plane_waves": {"rev-vdW-DF2": 140.5, "r²SCAN+rVV10": 135.5, "optB88-vdW": 139.8, "RPBE": 134.1}, "PBE0-D3(BJ)_entropy_at_298_K_and_1_bar_J_per_mol_K": -5}, "in_PBE0-D3(BJ)": {"imaginary_wavenumber_cm⁻¹": 282, "breaking": [{"bond": "C–C", "length_Å": 2.316, "PBE0_order": 0.28}, {"bond": "Al–O", "length_Å": 1.873, "PBE0_order": 0.39}], "forming": [{"bond": "Al–C", "length_Å": 2.082, "PBE0_order": 0.51}], "atoms_Å": "Al 0.000 0.000 0.000; C 0.819 0.834 1.723; H 0.082 1.259 2.404; H 1.017 -0.195 2.064; H 1.768 1.355 1.833; C 0.487 2.257 -0.074; H 1.571 2.233 -0.238; C -0.039 3.398 0.714; H -1.063 3.211 1.034; H 0.599 3.633 1.563; H -0.043 4.262 0.040; O -0.261 1.629 -0.887; H -1.430 -0.554 0.398; H 1.109 -0.844 -0.762"}}, "forward_rate_at_300_°C": {"log10_per_s_in_100_Pa_of_N2": {"ωB97M-V": -1.5, "PBE0-D3(BJ)": -0.7, "r²SCAN-D4": 0.5, "ωB97M(2)": -2.1, "CCSD(T)": -2.2}, "in_ωB97M-V": {"at_high_pressure": {"log10_per_s": -1.5, "Arrhenius_energy_kJ_per_mol": 165, "log10_of_the_prefactor_per_s": 13.5}, "log10_of_the_share_of_10_Pa_of_this_reactant_that_this_step_alone_would_split_at_equilibrium": -1.1}}}, {"reaction": "AlH2(CH3CH(CH3)O) → AlH2(CH3CHO) + CH3", "how": "a covalent bond breaks", "products_less_the_molecule": {"enthalpy_at_298_K_kJ_per_mol": {"ωB97M-V": 357.5, "PBE0-D3(BJ)": 341.0, "r²SCAN-D4": 317.0, "ωB97M(2)": 366.2, "CCSD(T)": 359.3}, "agreement": "They agree on its sign, and span 49 kJ/mol, or 14% of ωB97M-V's.", "the_same_in_plane_waves": {"rev-vdW-DF2": 339.0, "r²SCAN+rVV10": 318.9, "optB88-vdW": 332.8, "RPBE": 303.5}, "PBE0-D3(BJ)_entropy_at_298_K_and_1_bar_J_per_mol_K": 181}, "ceiling_on_the_forward_rate_at_300_°C": {"log10_per_s_in_100_Pa_of_N2": {"ωB97M-V": -12.9, "PBE0-D3(BJ)": -11.4, "r²SCAN-D4": -9.2, "ωB97M(2)": -13.7, "CCSD(T)": -13.1}, "in_ωB97M-V": {"at_high_pressure": {"log10_per_s": -12.9, "Arrhenius_energy_kJ_per_mol": 359, "log10_of_the_prefactor_per_s": 19.8}, "log10_of_the_share_of_10_Pa_of_this_reactant_that_this_step_alone_would_split_at_equilibrium": -9.5}}}, {"reaction": "AlH2(CH3CH(CH3)O) → AlH(CH3CH(CH3)O) + H", "how": "a ligand leaves the metal", "products_less_the_molecule": {"enthalpy_at_298_K_kJ_per_mol": {"ωB97M-V": 360.2, "PBE0-D3(BJ)": 332.5, "r²SCAN-D4": 335.9, "ωB97M(2)": 355.5, "CCSD(T)": 355.5}, "agreement": "They agree on its sign, and span 28 kJ/mol, or 8% of ωB97M-V's.", "the_same_in_plane_waves": {"rev-vdW-DF2": 342.4, "r²SCAN+rVV10": 335.6, "optB88-vdW": 343.2, "RPBE": 321.9}, "PBE0-D3(BJ)_entropy_at_298_K_and_1_bar_J_per_mol_K": 117}, "ceiling_on_the_forward_rate_at_300_°C": {"log10_per_s_in_100_Pa_of_N2": {"ωB97M-V": -16.1, "PBE0-D3(BJ)": -13.6, "r²SCAN-D4": -13.9, "ωB97M(2)": -15.7, "CCSD(T)": -15.6}, "in_ωB97M-V": {"at_high_pressure": {"log10_per_s": -16.1, "Arrhenius_energy_kJ_per_mol": 360, "log10_of_the_prefactor_per_s": 16.8}, "log10_of_the_share_of_10_Pa_of_this_reactant_that_this_step_alone_would_split_at_equilibrium": -11.3}}}, {"reaction": "AlH2(CH3CH(CH3)O) → AlH2 + CH3CH(CH3)O", "how": "a ligand leaves the metal", "products_less_the_molecule": {"enthalpy_at_298_K_kJ_per_mol": {"ωB97M-V": 491.2, "PBE0-D3(BJ)": 459.4, "r²SCAN-D4": 459.8, "ωB97M(2)": 492.7, "CCSD(T)": 495.4}, "agreement": "They agree on its sign, and span 36 kJ/mol, or 7% of ωB97M-V's.", "the_same_in_plane_waves": {"rev-vdW-DF2": 464.4, "r²SCAN+rVV10": 462.7, "optB88-vdW": 465.2, "RPBE": 425.6}, "PBE0-D3(BJ)_entropy_at_298_K_and_1_bar_J_per_mol_K": 163}, "ceiling_on_the_forward_rate_at_300_°C": {"log10_per_s_in_100_Pa_of_N2": {"ωB97M-V": -26.2, "PBE0-D3(BJ)": -23.3, "r²SCAN-D4": -23.3, "ωB97M(2)": -26.3, "CCSD(T)": -26.6}, "in_ωB97M-V": {"at_high_pressure": {"log10_per_s": -26.2, "Arrhenius_energy_kJ_per_mol": 491, "log10_of_the_prefactor_per_s": 18.5}, "log10_of_the_share_of_10_Pa_of_this_reactant_that_this_step_alone_would_split_at_equilibrium": -16.0}}}], "these_channels_together": {"conditions": "10 Pa of the vapour in 100 Pa of N2. In ωB97M-V at 300 °C the fastest is AlH2(CH3CH(CH3)O) → AlH3 + CH3C(CH3)O, which has only a ceiling. It's for single molecules, with no oligomer counted.", "fastest_of_them_at_300_°C": "the same in every method", "log10_of_the_ceiling_on_the_forward_rate_per_s": {"100 °C": {"ωB97M-V": -8.1, "PBE0-D3(BJ)": -8.0, "r²SCAN-D4": -6.4, "ωB97M(2)": -8.1, "CCSD(T)": -8.7}, "200 °C": {"ωB97M-V": -2.7, "PBE0-D3(BJ)": -2.8, "r²SCAN-D4": -2.1, "ωB97M(2)": -2.6, "CCSD(T)": -3.1}, "300 °C": {"ωB97M-V": 0.8, "PBE0-D3(BJ)": 0.7, "r²SCAN-D4": 0.9, "ωB97M(2)": 0.7, "CCSD(T)": 0.4}, "400 °C": {"ωB97M-V": 2.8, "PBE0-D3(BJ)": 2.9, "r²SCAN-D4": 3.0, "ωB97M(2)": 2.6, "CCSD(T)": 2.3}}, "spread_across_methods_in_powers_of_ten": {"100 °C": 2.3, "200 °C": 1.0, "300 °C": 0.5, "400 °C": 0.7}, "°C_at_which_the_ceiling_on_the_forward_rate_reaches_0.01_per_s": {"ωB97M-V": 215, "PBE0-D3(BJ)": 220, "r²SCAN-D4": 205, "ωB97M(2)": 215, "CCSD(T)": 225}, "°C_at_which_AlH2(CH3CH(CH3)O) → AlH3 + CH3C(CH3)O_alone_would_split_1%_of_10_Pa_of_its_reactant_at_equilibrium": {"ωB97M-V": 335, "PBE0-D3(BJ)": 340, "r²SCAN-D4": 345, "ωB97M(2)": 335, "CCSD(T)": 350}}, "species": [{"species": "AlH2(CH3CH(CH3)O)", "spin_in_ωB97M-V": "singlet", "in_PBE0-D3(BJ)": {"ligands": [{"ligand": "CH3CH(CH3)O", "count": 1, "distances_Å": {"Al–O": [1.687]}, "summed_bond_order": 0.84, "intrinsic_charge_e": -0.48}, {"ligand": "H", "count": 2, "distances_Å": {"Al–H": [1.584]}, "summed_bond_order": 0.89, "intrinsic_charge_e": -0.25}], "centre's_charge_e": {"intrinsic": 0.96, "Bader": 2.31}, "dipole_moment_D": 0.94, "highest_filled_level_eV": -8.03, "orbital_gap_eV": 6.99, "zero_point_energy_kJ_per_mol": 293.1, "entropy_at_298_K_J_per_mol_K": 351, "atoms_Å": "Al 0.000 0.000 0.000; C 0.372 0.505 3.770; H 0.630 1.227 4.547; H -0.347 -0.207 4.181; H 1.276 -0.041 3.495; C -0.223 1.200 2.562; H 0.523 1.904 2.162; C -1.475 1.978 2.917; H -2.236 1.300 3.309; H -1.261 2.735 3.674; H -1.882 2.477 2.037; O -0.538 0.237 1.581; H 1.072 1.004 -0.594; H -0.616 -1.225 -0.777"}}, {"species": "AlH(CH3CH(CH3)O)", "spin_in_ωB97M-V": "doublet", "in_PBE0-D3(BJ)": {"ligands": [{"ligand": "CH3CH(CH3)O", "count": 1, "distances_Å": {"Al–O": [1.689]}, "summed_bond_order": 0.89, "intrinsic_charge_e": -0.47}, {"ligand": "H", "count": 1, "distances_Å": {"Al–H": [1.604]}, "summed_bond_order": 0.92, "intrinsic_charge_e": -0.21}], "centre's_charge_e": {"intrinsic": 0.68, "Bader": 1.53}, "atoms_Å": "Al 0.000 0.000 0.000; C -1.898 -0.856 3.246; H -2.797 -0.692 3.845; H -1.063 -1.058 3.920; H -2.056 -1.737 2.623; C -1.591 0.357 2.390; H -2.443 0.533 1.717; C -1.376 1.601 3.229; H -0.529 1.455 3.903; H -1.162 2.461 2.593; H -2.262 1.826 3.826; O -0.434 0.105 1.629; H 1.551 -0.325 -0.245"}}, {"species": "H", "spin_in_ωB97M-V": "doublet"}, {"species": "AlH2", "spin_in_ωB97M-V": "doublet", "in_PBE0-D3(BJ)": {"ligands": [{"ligand": "H", "count": 2, "distances_Å": {"Al–H": [1.601]}, "summed_bond_order": 0.94, "intrinsic_charge_e": -0.22}], "centre's_charge_e": {"intrinsic": 0.43, "Bader": 1.45}, "atoms_Å": "Al 0.000 0.000 0.000; H 0.896 1.289 0.314; H -1.083 0.102 -1.176"}}, {"species": "CH3CH(CH3)O", "spin_in_ωB97M-V": "doublet", "in_PBE0-D3(BJ)": {"bond_lengths_Å": {"C–H": [1.09, 1.11], "C–C": [1.52], "C–O": [1.36]}, "atoms_Å": "C 0.000 0.000 0.000; H 0.848 0.132 0.674; H -0.761 0.743 0.237; H 0.347 0.173 -1.021; C -0.574 -1.407 0.118; H -0.933 -1.540 1.164; C 0.446 -2.505 -0.165; H 0.807 -2.418 -1.191; H 1.303 -2.422 0.506; H -0.008 -3.488 -0.041; O -1.732 -1.568 -0.580"}}, {"species": "AlH2(CH3CHO)", "spin_in_ωB97M-V": "doublet", "in_PBE0-D3(BJ)": {"ligands": [{"ligand": "CH3CHO", "count": 1, "distances_Å": {"Al–O": [1.703]}, "summed_bond_order": 0.8, "intrinsic_charge_e": -0.44}, {"ligand": "H", "count": 2, "distances_Å": {"Al–H": [1.579]}, "summed_bond_order": 0.9, "intrinsic_charge_e": -0.24}], "centre's_charge_e": {"intrinsic": 0.92, "Bader": 2.28}, "atoms_Å": "Al 0.000 0.000 0.000; C -2.378 -0.089 2.414; H -2.926 0.315 1.552; H -2.276 -1.170 2.231; H -2.997 0.043 3.302; C -1.070 0.568 2.587; H -0.720 0.957 3.535; O -0.169 0.541 1.606; H -1.203 -0.739 -0.707; H 1.398 0.314 -0.649"}}, {"species": "CH3", "spin_in_ωB97M-V": "doublet", "in_PBE0-D3(BJ)": {"bond_lengths_Å": {"C–H": [1.08]}, "atoms_Å": "C 0.000 0.000 0.000; H 0.208 0.568 0.894; H -0.318 -1.029 0.076; H 0.110 0.460 -0.970"}}, {"species": "AlH3", "spin_in_ωB97M-V": "singlet", "in_PBE0-D3(BJ)": {"ligands": [{"ligand": "H", "count": 3, "distances_Å": {"Al–H": [1.584]}, "summed_bond_order": 0.93, "intrinsic_charge_e": -0.23}], "centre's_charge_e": {"intrinsic": 0.7, "Bader": 2.22}, "atoms_Å": "Al 0.000 0.000 0.000; H -1.495 0.428 0.302; H 0.304 -1.413 -0.650; H 1.192 0.985 0.348"}}, {"species": "CH3C(CH3)O", "spin_in_ωB97M-V": "singlet", "in_PBE0-D3(BJ)": {"bond_lengths_Å": {"C–H": [1.09], "C–C": [1.51], "C–O": [1.21]}, "atoms_Å": "C 0.000 0.000 0.000; H 0.610 -0.391 0.818; H 0.644 0.311 -0.819; H -0.543 0.861 0.397; C -0.964 -1.057 -0.469; C -1.972 -1.537 0.541; H -1.468 -1.893 1.443; H -2.614 -0.707 0.847; H -2.581 -2.332 0.116; O -0.931 -1.495 -1.592"}}, {"species": "AlH2(CH3)", "spin_in_ωB97M-V": "singlet", "in_PBE0-D3(BJ)": {"ligands": [{"ligand": "CH3", "count": 1, "distances_Å": {"Al–C": [1.95]}, "summed_bond_order": 0.86, "intrinsic_charge_e": -0.38}, {"ligand": "H", "count": 2, "distances_Å": {"Al–H": [1.589]}, "summed_bond_order": 0.91, "intrinsic_charge_e": -0.24}], "centre's_charge_e": {"intrinsic": 0.86, "Bader": 2.25}, "atoms_Å": "Al 0.000 0.000 0.000; C 1.526 -0.156 1.204; H 1.599 0.713 1.865; H 2.477 -0.270 0.682; H 1.400 -1.026 1.859; H -1.432 0.369 0.581; H 0.150 -0.248 -1.562"}}, {"species": "CH3CHO", "spin_in_ωB97M-V": "singlet", "in_PBE0-D3(BJ)": {"bond_lengths_Å": {"C–H": [1.09, 1.11], "C–C": [1.49], "C–O": [1.2]}, "atoms_Å": "C 0.000 0.000 0.000; H 0.136 1.085 -0.033; H -0.879 -0.221 -0.612; H -0.163 -0.328 1.025; C 1.198 -0.668 -0.592; H 1.428 -0.382 -1.640; O 1.891 -1.462 -0.018"}}], "relaxed_again_in_plane_waves": {"method": "From the same search, relaxed in rev-vdW-DF2 with the spin held, and with vibrations by finite differences. Its entropy is harmonic, at 1 bar, with softer modes raised to 50 cm⁻¹.", "species": [{"species": "AlH2(CH3CH(CH3)O)", "in_rev-vdW-DF2": {"spin": "singlet", "entropy_at_298_K_J_per_mol_K": 357, "wavenumbers_cm⁻¹_(imaginary_as_negative)": "44 126 178 220 258 329 428 441 533 580 673 759 859 900 914 1025 1120 1120 1154 1321 1330 1348 1363 1428 1433 1442 1455 1875 1918 2855 2941 2945 3012 3016 3018 3020"}}]}, "run_times": ["search over shapes, conformers and spins, with the learned potential OrbMol-v2, 10 runs (3 to 14 atoms): 10 to 77 s each on 4 vCPUs (AMD EPYC, Intel Xeon).", "rev-vdW-DF2 relaxations and vibrations in plane waves, in the DFT code (14 atoms): 1,236 s on 8 vCPUs (AMD EPYC).", "single points in four functionals in plane waves, in the DFT code, 14 runs (1 to 14 atoms): 56 to 251 s each on 8 vCPUs (AMD EPYC).", "PBE0-D3(BJ) relaxations and vibrations, in the DFT code, 11 runs (1 to 14 atoms): 3 to 228 s each on 4 vCPUs (AMD EPYC).", "single points in four functionals, with PBE0's charges and bond orders, in the DFT code, 13 runs (1 to 14 atoms): 4 to 106 s each on 4 vCPUs (AMD EPYC).", "survey of the ways to fall apart, with the learned potential OrbMol-v2 (14 atoms): 66 s on 4 vCPUs (AMD EPYC).", "CCSD(T) in a triple-zeta basis, and MP2 in a quadruple-zeta one, in the DFT code, 4 runs (13 to 14 atoms): 25 to 133 s each on 16 vCPUs (AMD EPYC).", "CCSD(T) in a triple-zeta basis, and MP2 in a quadruple-zeta one, in the DFT code, 6 runs (1 to 7 atoms): 2 to 9 s each on 4 vCPUs (AMD EPYC).", "CCSD(T) in a triple-zeta basis, and MP2 in a quadruple-zeta one, in the DFT code, 3 runs (10 to 11 atoms): 18 to 164 s each on 8 vCPUs (AMD EPYC).", "search for a saddle point, with the learned potential OrbMol-v2, 6 runs (14 atoms): 172 to 250 s each on 4 vCPUs (AMD EPYC).", "PBE0-D3(BJ) saddle search and vibrations, in the DFT code, 2 runs (14 atoms): 126 to 432 s each on 4 vCPUs (AMD EPYC)."]}